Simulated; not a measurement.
{"formula": "ZrCoNiAl", "space_group": "F-43m", "property": "magnetic moments under pressure", "method": {"name": "r²SCAN, from cells of slightly less and more volume with the shape and atoms relaxed, at 0 K", "program": "dft", "known_error": "In our tests of r²SCAN on three strongly magnetic metals, the net moment's fall with pressure was within 12% of the measured one in two of them, but three times too small in YFe₂, and in 29 crystals whose d ln m/d ln V was 1 or more, another meta-GGA found no magnetic order in half, and typically differed by a factor of two in the rest."}, "notes": ["The remaining notes are on the crystal's structure and ground state.", "r²SCAN puts the magnetic metals Cr, Fe and Co too low in energy beside many of their compounds, so one that has been made can seem unstable, most of all where that element is among its competing phases.", "r²SCAN can give a metal moments that are too large, or that the real one lacks, and can choose the wrong order."], "structure": {"cell": {"a": 6.103}, "sites": [["Zr", "4a", 0, 0, 0], ["Co", "4c", 0.25, 0.25, 0.25], ["Ni", "4d", 0.75, 0.75, 0.75], ["Al", "4b", 0.5, 0.5, 0.5]], "relaxed_in": "r²SCAN", "starting_structure": "a calculated one from the Open Quantum Materials Database"}, "values": {"log_moment_slope_with_log_volume": 0.69, "hydrostatic_bulk_modulus_GPa": 157}, "ground_state": {"method": "r²SCAN", "program": "dft", "energy_above_hull_meV_per_atom": 1, "magnetic_order": "ferromagnetic"}, "notes_on_the_results": {"notes": ["With 2% less and more volume (steps of 0.02 in ln V), and the shape and atoms relaxed, in the same magnetic order, the pressure changes by +3.28 and −3.01 GPa, which is a bulk modulus of 157 GPa.", "The integral of the spin density's size, which is 0.60 μB per atom, changes by −1.34% when squeezed and by +1.44% when stretched, so d ln m/d ln V is 0.69. The net moment changes by −0.001 and 0.000 μB per formula unit."]}, "run_times": {"this_property": ["r²SCAN relaxation in a fixed cell, 3 runs (4 atoms, 16×16×16 k-mesh, spin-polarised, 1 step): 12 to 18 s each on 16 vCPUs (Intel Xeon), summing to 44 s."]}}